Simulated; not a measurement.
{"formula": "C10H6Ag2N10O6", "space_group": "C2/c", "property": "band gap under pressure", "method": {"name": "r²SCAN+rVV10, from cells of slightly less and more volume with the shape and atoms relaxed, at 0 K", "program": "dft", "known_error": "In our tests of r²SCAN on nine mostly stiff crystals without moments, the gap's dE/d ln V was on average 1.0 eV from the measured one and its dE/dP 7 meV per GPa, though a soft crystal's error per GPa can be many times that."}, "notes": ["The remaining notes are on the crystal's structure and ground state.", "r²SCAN+rVV10 puts Cu's and Ag's filled d levels too high, so such a compound's gap is typically 0.6 to 1.1 eV too narrow, and can close."], "structure": {"cell": {"a": 11.023, "b": 9.008, "c": 15.38, "beta": 103.96}, "sites": [["Ag", "8f", 0.2267, 0.1465, 0.3695], ["C", "8f", 0.0005, 0.2782, 0.0725], ["C", "8f", 0.0014, 0.1287, 0.0347], ["C", "8f", 0.0032, 0.4442, 0.8653], ["C", "8f", 0.1019, 0.3734, 0.0789], ["C", "8f", 0.1033, 0.4602, 0.3705], ["O", "8f", 0.1235, 0.1412, 0.6492], ["O", "8f", 0.1452, 0.0687, 0.2199], ["O", "8f", 0.14, 0.1379, 0.7931], ["N", "8f", 0.0944, 0.0383, 0.4631], ["N", "8f", 0.0964, 0.0935, 0.9983], ["N", "8f", 0.0991, 0.4883, 0.6093], ["N", "8f", 0.1018, 0.3219, 0.4015], ["N", "8f", 0.1355, 0.072, 0.7215], ["H", "8f", 0.0047, 0.3309, 0.8416], ["H", "8f", 0.1853, 0.3379, 0.0594], ["H", "8f", 0.187, 0.4964, 0.3512]], "relaxed_in": "r²SCAN+rVV10", "starting_structure": "a measured one from the Crystallography Open Database"}, "values": {"gap_slope_with_pressure_meV_per_GPa": -47.3, "gap_slope_with_log_volume_eV": 1.21, "least_direct_gap_slope_with_log_volume_eV": 1.28, "hydrostatic_bulk_modulus_GPa": 25.6}, "ground_state": {"method": "r²SCAN+rVV10", "program": "dft", "energy_above_hull_meV_per_atom": 545, "band_gap_eV": 0.83, "magnetic_order": "none"}, "notes_on_the_results": {"notes": ["With 2% less and more volume (steps of 0.02 in ln V), and the shape and atoms relaxed, the pressure changes by +0.55 and −0.48 GPa, which is a bulk modulus of 25.6 GPa. Each 1% of volume changes a by 0.22%, b by 0.18% and c by 0.58%, and the angles too.", "The r²SCAN+rVV10 gap changes by −25 meV when squeezed and by +24 meV when stretched, so dE/d ln V is 1.21 eV and dE/dP is −47.3 meV per GPa.", "The least direct gap changes by −27 meV when squeezed and by +25 meV when stretched, so its dE/d ln V is 1.28 eV and its dE/dP is −50.0 meV per GPa."]}, "run_times": {"this_property": ["r²SCAN+rVV10 relaxation in a fixed cell, 7 runs (68 atoms, 64 k-points): from 26 s (2 steps) to 2.5 min (7 steps) on 16 vCPUs, summing to 11 min.", "r²SCAN+rVV10 single point with band energies, 3 runs (68 atoms): from 24 s (30 k-points, bands at 26 k-points) to 46 s (36 k-points, bands at 40 k-points) on 16 vCPUs, summing to 1.7 min.", "Together these used 3.5 vCPU-hours."]}}